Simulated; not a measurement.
{"material": "amorphous Zn₄₆Sn₂₃Ge₁₇W₁₄ oxide", "nominal_atomic_percent": {"Ge": 6.34, "O": 62.69, "Sn": 8.58, "W": 5.22, "Zn": 17.16}, "how_its_cells_were_made": "The learned potential PET-MAD-S 1.6 cooled 6 melts of about 99 atoms (starting temperature 3000 to 3600 K) at 67 to 78 K/ps, with its pressure corrected to DFT's, to 45% of their starting temperature, and then to 300 K in a few ps. VASP, in r²SCAN+rVV10 without spin, then relaxed each glass's atoms and volume at 0 K. Springs kept the hot anions from pairing. So fast a quench leaves more disorder than a real glass has, and the composition may really crystallise or unmix.", "cells": 6, "density": {"method": "The volume that VASP's r²SCAN+rVV10 gave after the learned potential's quench.", "known_error": "It was 4% from the measured density (root mean square) in 45 oxide glasses and dense films.", "g_per_cm3": 5.89}, "thermal_conductivity": {"method": "Calculated by the harmonic theory of Allen and Feldman, in r²SCAN+rVV10 without spin, by our plane-wave PAW DFT code. That relaxed each cell's atoms again at its volume, to 0.003 eV/Å, and found its force constants by perturbation theory, at 500 eV and Γ. They were interpolated to 4×4×4 wavevectors, with the long-ranged forces of the Born charges. A mode's diffusivity sums its couplings to the others by the heat flux, and we gave that sum's delta function a Gaussian's standard deviation of 1 meV, which is four spacings of the lower half of the modes. The modes have Bose–Einstein statistics, and the structure is frozen at every temperature. Anharmonicity, the long free paths of sound waves, any electrons' heat and a film's interfaces are left out.", "known_error": "It usually reads low, and it failed its check on films. For about 55 bulk oxide glasses at room temperature, it gave a median 0.8 of the measured value, and 0.65 to 1.1 for eight in ten. About a quarter of those were measured as diffusivities, which we multiplied by our own heat capacities. For 19 oxide and nitride films the median was 0.8 too, but that range was 0.5 to 1.6, and it predicted the changes between one laboratory's films no better than assuming none. In–Zn and In–Ga–Zn oxides read 0.45 to 0.75, and no oxide of Hf or Zr could be checked. Other temperatures are nearly unchecked, and the cold values can be much lower still, as Si₃N₄'s was at 100 K.", "numerical_tests": "In tests on three to fourteen oxide cells each, other k-points, a higher cutoff or HSE06 moved the value at 300 K by under 2%. Twice the atoms moved Al₂O₃'s by 2%, and SiO₂'s by −1 ± 8%. VASP's force constants, with our own sum, agreed within 3% in two cells.", "cautions": ["Some of these results are doubtful; see the notes after them."], "at_300_k_w_per_m_k": 0.66, "its_standard_error_over_the_cells": 0.006, "by_cell_at_300_k_w_per_m_k": {"1": 0.658, "2": 0.669, "3": 0.68, "4": 0.666, "5": 0.644, "6": 0.642}, "thermal_diffusivity_at_300_k_mm2_per_s": 0.272, "by_temperature_w_per_m_k": {"100 K": 0.392, "150 K": 0.504, "200 K": 0.576, "250 K": 0.625, "300 K": 0.66, "400 K": 0.703, "500 K": 0.728, "600 K": 0.742}, "notes_on_the_results": {"cautions": ["In cell 2, some interpolated modes away from Γ are imaginary, and are left out."]}}, "minimum_thermal_conductivity": {"method": "Cahill and Pohl's formula, for comparison, with the speeds of sound from Voigt's averages of VASP's r²SCAN+rVV10 elastic constants. For those a learned potential proposed how the ions follow a strain.", "known_error": "For about 75 oxides and nitrides, the value at 300 K was a median 1.0 times the measured one, and 0.7 to 1.6 for eight in ten. Such cells' Young's moduli average about a fifth under the measured ones, so the speeds are probably a tenth low.", "longitudinal_and_transverse_speeds_km_per_s": [4.62, 2.32], "at_300_k_w_per_m_k": 0.85, "at_high_temperature_w_per_m_k": 0.94}, "thermodynamics": {"method": "Our harmonic sums over the same r²SCAN+rVV10 modes of our DFT code, at constant volume.", "known_error": "They weren't checked against measurements. They leave out anharmonicity, expansion, the glass transition and the configurational entropy.", "heat_capacity_j_per_g_k": {"100 K": 0.188, "150 K": 0.27, "200 K": 0.331, "250 K": 0.377, "300 K": 0.412, "400 K": 0.458, "500 K": 0.485, "600 K": 0.502}, "vibrational_entropy_at_300_k_j_per_k_and_mole_of_atoms": 21.3, "zero_point_energy_mev_per_atom": 68.2}, "vibrations": {"method": "Our sums over the same harmonic r²SCAN+rVV10 modes and Allen–Feldman diffusivities of our DFT code, with the cells pooled. A participation ratio is 1 where all atoms share a mode's energy equally.", "known_error": "They weren't checked against measurements. In four cells of various glasses, VASP's wavenumbers agreed within about 5 cm⁻¹ (root mean square). So small a cell describes the lowest band poorly, and overstates a localised mode's participation ratio.", "columns": ["per cent of the modes", "their mean diffusivity in mm²/s", "per cent of the conductivity at 300 K", "their mean participation ratio at Γ", "per cent of the infrared intensity at Γ, by the Born charges of every cell"], "by_wavenumber_per_cm": {"0 to 100": [11.6, 0.466, 26.1, 0.26, 1.1], "100 to 200": [20.7, 0.341, 33.0, 0.37, 5.4], "200 to 300": [16.5, 0.258, 18.5, 0.39, 10.7], "300 to 400": [12.7, 0.19, 9.5, 0.3, 13.4], "400 to 500": [10.2, 0.139, 4.7, 0.19, 15.4], "500 to 600": [8.8, 0.146, 3.6, 0.14, 15.1], "600 to 700": [6.2, 0.131, 1.9, 0.11, 13.2], "700 to 800": [6.5, 0.135, 1.6, 0.11, 13.1], "800 to 900": [4.7, 0.131, 0.9, 0.08, 9.2], "900 to 1000": [2.2, 0.05, 0.1, 0.04, 3.3], "1000 to 1100": [0.1, 0.001, 0.0, 0.02, 0.0]}}, "dielectric_response": {"method": "Perturbation theory in r²SCAN+rVV10 by our DFT code, on a shifted 2×2×2 mesh, with the ions' part from the harmonic modes at Γ. One soft mode can dominate that part in a cell, so these are medians over every cell.", "known_error": "These weren't themselves checked against measurements. In 356 oxide cells both constants were a median 2% above those of a method in VASP, whose static constant erred by about 25% against measured oxides. That one was 1.6 to 1.8 times too high for five of nine films with much La or Zr, and only 0.4 to 0.6 of the four highest measured constants, those of Nb₂O₅, SrTa₂O₆, LaLuO₃ and a bismuth borate.", "electronic_dielectric_constant": 3.88, "static_dielectric_constant": 13.0, "mean_born_charges_e": {"Ge": 3.49, "O": -1.97, "Sn": 4.04, "W": 5.21, "Zn": 2.27}}, "run_times": ["r²SCAN+rVV10 relaxation, perturbation theory with a field and Allen–Feldman sums in our DFT code, 6 runs (99 to 100 atoms): 624 to 684 s each on 16 vCPUs (AMD EPYC)."]}